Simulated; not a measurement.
{"film": "amorphous In–Ga oxide (In:Ga = 1:5)", "defect": "one H in an oxygen vacancy", "series": "Single H atoms in oxygen vacancies in amorphous In–Ga oxide (In:Ga = 1:5), from site to site", "method": "Plane-wave PAW DFT in our DFT code, at the one k-point (¼, ¼, ¼) and at the film's own fixed lattice. r²SCAN found the structures, with the middle of a smooth cutoff at 330 eV in the searches and then at 540 eV. HSE06, DD-PBE0 and HISS are single points at those structures, at 510 eV. DD-PBE0 has 1/ε∞ = 0.298 of exact exchange, by the film's calculated ε∞, and HISS is a double range-separated hybrid. An even number of electrons was relaxed without spin, and then tested for a lower magnetic state in r²SCAN, but in the hybrids only at saddles with a narrow gap. \"HSE06, relaxed\" is no single point, but has each structure converged again in HSE06. At each charge DFT relaxed starting structures about the site, and for a full shell that stayed there a learned potential proposed more. The lowest form at the site was taken, which needn't be the lowest in the cell. Where hops were searched, it then settled, step by step, into any lower minimum that it reaches with its electrons kept, either over less than 0.2 eV or, if that minimum is no hop away, by a way no higher than its lowest hop. Values are for the settled form unless they say otherwise. Only forms with the H on metal were searched, and a hydroxyl beside trapped electrons may lie lower. Further electrons count as the defect's if a metal within 4.2 Å of the H has a good share of them, so their trap may be a new bond beside it. Some starts at −1 moved metals or an O by 1 to 3 Å to make room for one, and how fast such a form arises is unknown. The learned potential followed up only the first round of those starts, and only where that gave a new or lower form. A formation energy has the Fermi level at the conduction edge, counts O from ½O₂ and H from ½H₂ at rest, and has Kumagai and Oba's correction for a charge's images. A level (q/q′) is the Fermi level at which those charges tie. Levels are counted from the same method's conduction edge in the perfect cell, with its atoms at rest, so a negative one is in the gap and a positive one in the band. That edge is at Γ, from a 2×2×2 mesh. Electrons that spread over more than a quarter of the atoms are the band's, and give no value. Atoms' shares and charges, lengths and harmonic wavenumbers are r²SCAN's. A free energy adds the ideal gas and three modes for each atom that comes or goes, and no other change in the film's vibrations or edges. To see whether the glass itself had relaxed, each full shell's form was undone, with any missing O put back in the best of up to 25 holes. A form one hop away wasn't, and may include such a gain. It's the end of one of the lowest few hops, and others may end lower. In, Ga and Zn count as bonded to O within 2.65, 2.35 and 2.5 Å, and to H within 2.45, 2.2 and 2.25. A bond to O is broken or made if it passes that by 0.15 Å on both sides. Coordinates are in Å from the O, the vacant site, the H or the middle of two H.", "film's_making": "The film is modelled by 8 cubic, periodic and stoichiometric cells of 180 atoms, with no surface and no hydrogen of their own. A learned potential cooled each from a melt, at 10 K/ps from 1,900 to 700 K, at no pressure. r²SCAN relaxed the cells to zero pressure, though a cube keeps a shear stress of about 1 GPa, and aged them: it put a vacancy (neutral, and +2) or a proton at each O, or a hydride beside each metal atom, relaxed, undid that and relaxed again, and kept any form that was over 0.04 eV lower with no O–O or metal–metal bond. A wider search can still find lower ones. A sputtered or ALD film isn't made so, and its structure may differ.", "known_errors": "At 34 sites r²SCAN's search was repeated with twice the effort and another seed. Of their 60 forms, 49 kept their energy within 0.05 eV. Seven came out lower, by up to 0.4 eV (about 30% of r²SCAN's gap), and four higher, by up to 0.75. Forms in five compositions were relaxed again in cells eight times as large, in r²SCAN at the lower cutoff and with no new search. Some bare vacancies then gave their electrons to the band, and fell by 0.4 to 1.5 eV (30% of r²SCAN's gap or more), so the small cell can hold forms that a film wouldn't. They were all three neutral ones whose filled level lay within 0.3 eV of the conduction edge, three of 13 from there to 0.7, and seven of nine at +1 within 0.6, but none of 13 deeper forms. With electrons kept at the defect, 39 levels moved by 0.05 eV (root mean square; 4% of that gap), and 81 formation energies by 0.06, but 20 others, in which more than five atoms move over 0.5 Å, by 0.18 (15%). At the same structures, 16 r²SCAN levels differed in VASP by 0.04 eV, and 40 formation energies by 0.07 (root mean squares; 3 and 5% of the gap). From each method's conduction edge, 29 levels lay on average 0.57 eV higher in r²SCAN than in the RPA with G₀W₀'s edge, and 0.40 higher in HSE06 (19 and 14% of G₀W₀'s gap). DD-PBE0's and HISS's differed from the RPA's by 2 and 5% of it (root mean squares), though their gaps are 17% wider. Those tests were made before starts that rearrange the film were added at −1. With about twice the starts, that form's energy then stayed within 0.05 eV at 11 of 16 sites, fell at two, by up to 0.7 eV (about half of r²SCAN's gap), and rose at three, by up to 0.5. In cells eight times as large, 20 forms with two electrons trapped beside one H were relaxed again too. Five of the nine whose filled level lay over r²SCAN's conduction edge or within 0.3 eV of it gave them to the band, but none of 11 deeper ones. With their electrons kept, their levels moved by 0.05 eV (root mean square; 3% of r²SCAN's gap). ", "lab_check": "We found no measured thermodynamic level or formation energy of this defect in an amorphous film, so those and their trends with composition are unchecked. In crystalline ZnO, r²SCAN makes H on an O site a shallow donor, as is observed. Five of hydrogen's harmonic wavenumbers in crystalline ZnO and In₂O₃ were 5.3% from measured ones in r²SCAN (root mean square, with the stretches' anharmonicity taken out), which just misses our bar of 5%. This defect's two were 8% low and 5% high. HSE06's gap of amorphous InGaZnO₄ is 21% under measured ones, and DD-PBE0's and HISS's are 8 to 9% over.", "cell": {"atoms": "In12 Ga60 O108", "side_Å": 12.97, "film's_density_g/cm³": 5.5}, "site": "cell 1, site 114 (Ga3), an O that was chosen at random, apart from its cell's others", "that_O_in_the_perfect_film": {"its_metals_(and_how_many_O_each_has)": "Ga at 1.84 Å (4 O), Ga at 1.90 Å (5 O), Ga at 1.98 Å (6 O)", "Bader_charge_e": -1.32, "electron's_potential_energy_over_the_mean_at_O_eV": 0.18, "atoms_within_3.5_Å_xyz": "O 0.00 0.00 0.00; Ga 1.28 -0.38 -1.28; Ga 0.22 0.06 1.89; Ga -1.37 0.76 -1.22; O -0.03 -0.05 -2.62; O 1.81 1.17 1.61; O -2.22 -0.95 -1.22; Ga -0.81 -2.12 -1.50; O 1.03 -2.20 -1.37; O -0.54 2.41 -1.31; O -1.57 0.36 2.39; O 0.43 -1.89 2.15; O -2.64 1.65 -0.01; Ga 1.76 2.82 0.77; O 2.99 -0.02 -1.66"}, "cell's_gap_eV": {"r²SCAN": 2.09, "HSE06": 3.2, "DD-PBE0": 4.38, "HISS": 4.18, "HSE06, relaxed": 3.23}, "calculated_static_permittivity_in_the_correction": 11.8, "charges": [{"charge": "+1", "starting_structures": "26", "hydrogen_is": "H on metal", "hydrogen": [{"nearest_O_Å": 2.408, "its_metals": "Ga at 1.59 Å (3 O), Ga at 2.09 Å (4 O)", "Bader_charge_e": -0.43}], "from_the_chosen_site_Å": 0.45, "film's_change": {"furthest_move": "O by 0.61 Å", "move_over_0.5_Å": "1 O", "bonds_broken": "1 Ga–O", "bonds_made": "1 Ga–O"}, "atoms_within_3.5_Å_xyz": "H 0.00 0.00 0.00; Ga 0.85 -0.35 -1.29; Ga -0.17 0.15 2.08; O 1.32 1.21 1.62; Ga -1.94 0.86 -1.56; O 0.62 -2.18 -1.43; O -0.84 2.27 -1.16; O -0.49 -0.06 -2.64; O 0.02 -1.79 2.09; O -2.50 -0.87 -1.12; Ga -1.21 -2.11 -1.62; O -1.97 0.43 2.30; O 2.55 0.00 -1.76; Ga 1.30 2.86 0.74; O 1.69 2.68 -1.07", "H's_wavenumbers_cm⁻¹": [1756, 768, 699], "formation_energy_eV": {"r²SCAN": 3.58, "HSE06": 3.63, "DD-PBE0": 4.16, "HISS": 4.19, "HSE06, relaxed": 3.66}, "of_which_the_images'_correction_in_r²SCAN_eV": 0.11, "to_add_for_a_free_energy_eV": {"for its H, against 0.05 bar of H₂": {"100 °C": 0.31}, "note": "Those two gases can't be in equilibrium together. In H₂, water sets a far lower potential for O, which wasn't calculated."}}, {"charge": "0", "starting_structures": "12, of which 4 gave electrons to the conduction band", "hydrogen_is": "H on metal", "hydrogen": [{"nearest_O_Å": 2.524, "its_metals": "Ga at 1.65 Å (4 O), Ga at 2.05 Å (5 O)", "Bader_charge_e": -0.47}], "trapped_electrons": {"of_the_highest_filled_level": "Ga with 3 O has 37% (and gains 0.54 e)"}, "from_the_chosen_site_Å": 0.29, "film's_change": {"furthest_move": "Ga by 1.36 Å", "move_over_0.5_Å": "1 Ga"}, "trapped_electrons'_Kohn–Sham_level_eV": {"r²SCAN": -0.39, "HSE06": -0.92, "DD-PBE0": -1.95, "HISS": -1.5, "HSE06, relaxed": -1.0}, "formation_energy_eV": {"r²SCAN": 4.92, "HSE06": 4.91, "DD-PBE0": 5.0, "HISS": 5.32, "HSE06, relaxed": 4.91}}, {"charge": "−1", "starting_structures": "110, of which 41 gave electrons to the conduction band, 5 trapped their charge elsewhere in the film and 3 went to another place or bonding", "hydrogen_is": "H on metal", "hydrogen": [{"nearest_O_Å": 2.4, "its_metals": "Ga at 1.62 Å (4 O), Ga at 1.87 Å (5 O)", "Bader_charge_e": -0.48}], "trapped_electrons": {"of_the_highest_filled_level": "In with 3 O has 19% (and gains 0.67 e), Ga with 3 O has 18% (and gains 0.53 e)", "closest_of_those_metals": "In–Ga at 2.62 Å, against 3.75 in the perfect film"}, "from_the_chosen_site_Å": 0.61, "film's_change": {"furthest_move": "O by 2.95 Å", "move_over_0.5_Å": "5 O, 1 Ga and 1 In", "bonds_broken": "2 In–O and 2 Ga–O", "bonds_made": "1 In–O and 1 Ga–O"}, "atoms_within_3.5_Å_xyz": "H 0.00 0.00 0.00; Ga 0.52 -0.10 1.53; Ga -1.02 0.61 -1.44; O 0.14 -0.57 -2.33; O -1.29 0.16 2.08; O 2.14 0.94 1.09; O -2.13 -1.05 -1.23; O -0.10 2.19 -1.66; O -2.29 1.56 -0.34; O 0.71 -2.06 1.78; Ga -0.80 -2.11 -1.92; Ga 2.09 2.59 0.26; In -3.23 0.23 0.92; O 0.48 3.26 0.82; Ga 1.82 -1.31 -2.65", "H's_wavenumbers_cm⁻¹": [1810, 823, 682], "trapped_electrons'_Kohn–Sham_level_eV": {"r²SCAN": -1.5, "HSE06": -2.27, "DD-PBE0": -3.34, "HISS": -2.95, "HSE06, relaxed": -2.29}, "formation_energy_eV": {"r²SCAN": 4.87, "HSE06": 4.44, "DD-PBE0": 4.0, "HISS": 4.32, "HSE06, relaxed": 4.41}, "of_which_the_images'_correction_in_r²SCAN_eV": 0.09, "to_add_for_a_free_energy_eV": {"note": "Those two gases can't be in equilibrium together. In H₂, water sets a far lower potential for O, which wasn't calculated."}}], "level_(+1/−1)_from_the_conduction_edge_eV": {"r²SCAN": 0.65, "HSE06": 0.4, "DD-PBE0": -0.08, "HISS": 0.06, "HSE06, relaxed": 0.38}, "stable_charge_at_the_conduction_edge,_before_any_hop": {"r²SCAN": "+1", "HSE06": "+1", "DD-PBE0": "−1", "HISS": "+1", "HSE06, relaxed": "+1"}, "those_methods_agree_on_it": false, "formation_energy_of_this_site's_vacancy_with_no_H,_before_any_settling_elsewhere,_by_charge_eV": {"+2": {"r²SCAN": 2.82, "HSE06": 3.1, "DD-PBE0": 4.16, "HISS": 4.17, "HSE06, relaxed": 3.14}, "0": {"r²SCAN": 4.0, "HSE06": 3.84, "DD-PBE0": 3.96, "HISS": 4.29, "HSE06, relaxed": 3.84}}, "energy_of_filling_it_from_H₂,_for_each_H,_with_electrons_at_the_conduction_edge_eV": {"from charge 0 to +1": {"r²SCAN": -0.42, "HSE06": -0.21, "DD-PBE0": 0.19, "HISS": -0.1, "HSE06, relaxed": -0.19}, "from charge +2 to +1": {"r²SCAN": 0.75, "HSE06": 0.53, "DD-PBE0": 0.0, "HISS": 0.02, "HSE06, relaxed": 0.51}}, "notes": ["At charge 0, in r²SCAN, the highest filled level lies over the conduction edge or within 0.6 eV of it, so in a larger cell the band may take its electrons."], "note_on_the_runs": "A run of rough relaxations has up to four, with the time of all and the steps of the longest.", "run_times": ["rough r²SCAN relaxations of a search, in our DFT code, 70 runs (180 atoms): 90 to 2,330 s each on 4 vCPUs (AMD EPYC, AMD EPYC 9755, Intel Xeon).", "relaxations with a learned potential, and not DFT, 2 runs (180 atoms): 6 to 8 s each on one shared H100.", "r²SCAN relaxation and single point, in our DFT code, 5 runs (180 atoms): 169 to 599 s each on 8 vCPUs (AMD EPYC, AMD EPYC 9755, Intel Xeon).", "single points in HSE06, DD-PBE0, HISS, with the search for lower states, in our DFT code, 4 runs (180 atoms): 38 to 155 s each on one H100.", "HSE06 relaxation and single point, in our DFT code, 4 runs (180 atoms): 22 to 63 s each on one H100.", "r²SCAN force constants by finite differences, in our DFT code, 3 runs (180 atoms): 325 to 415 s each on 8 vCPUs (AMD EPYC 9755, Intel Xeon).", "the molecule O₂ in each method, in our DFT code (2 atoms): 52 s on one H200.", "the molecule H₂ in each method, in our DFT code (2 atoms): 52 s on one H200.", "rough r²SCAN relaxations of a search, in our DFT code (180 atoms): 7 s on one H200.", "r²SCAN relaxation and single point, in our DFT code (180 atoms): 11 s on one H200.", "single points in HSE06, DD-PBE0, HISS, with the search for lower states, in our DFT code (180 atoms): 41 s on one H200.", "HSE06 relaxation and single point, in our DFT code (180 atoms): 24 s on one H200.", "single points in r²SCAN, HSE06, DD-PBE0, HISS, with the search for lower states, in our DFT code (180 atoms): 135 s on one H200.", "single points in HSE06, with the search for lower states, in our DFT code (180 atoms): 35 s on one H200."]}